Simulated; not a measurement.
{"formula": "Cu2CdSiS4", "space_group": "Pmn2_1", "property": "self-trapping of a carrier as a small polaron", "of": {"carrier": "hole"}, "method": {"name": "r²SCAN supercell at one k-point, searched from several distortions in PBEsol, with the carrier's self-interaction avoided by taking its energy from an orbital of the distorted, neutral cell and its forces from a run with a twentieth of it", "program": "VASP 6.6.1, with our DFT code for the permittivities", "known_error": "In 34 cases in oxides and halides, of which only three were free holes, it agreed with measurement on whether a carrier traps itself."}, "notes": ["A starting distortion around a single atom was calculated for Cu and S, and for no other element.", "Only a few of the crystal's bonds and sites were distorted, so a trap elsewhere isn't ruled out.", "The remaining notes are on the crystal's structure and ground state.", "r²SCAN puts Cu's and Ag's filled d levels too high, so such a compound's gap is typically 0.6 to 1.1 eV too narrow, and can close."], "structure": {"cell": {"a": 7.611, "b": 6.44, "c": 6.239}, "sites": [["Cu", "4b", 0.2484, 0.1752, 0], ["Cd", "2a", 0, 0.3468, 0.4969], ["Si", "2a", 0, 0.6809, 0.9934], ["S", "2a", 0, 0.359, 0.9042], ["S", "2a", 0, 0.7086, 0.3361], ["S", "4b", 0.2238, 0.8405, 0.8653]], "relaxed_in": "r²SCAN", "starting_structure": "a calculated one from the Materials Project"}, "values": {"trapping_energy_eV": 0.0}, "ground_state": {"method": "r²SCAN", "program": "our DFT code", "energy_above_hull_meV_per_atom": 0, "magnetic_order": "none"}, "notes_on_the_results": {"notes": ["The supercell has 64 atoms, and its images lie 11.8 Å apart. In that cell, at one mean-value k-point, away from Γ, VASP relaxed seven starting distortions with PBEsol, in which none bound the hole, and then the likeliest of them with r²SCAN. In r²SCAN, at that k-point, the undistorted cell's highest filled orbital is 71% on Cu and 28% on S, counting only what lies within spheres about the atoms.", "No self-trapped hole was found. From the likeliest starting structure it spread too far to count as localised in both functionals, even when the forces that it exerts on the atoms were artificially increased. So the trapping energy is given as 0. A large polaron, wider than the cell, isn't ruled out."]}, "run_times": {"this_property": ["Our DFT code, r²SCAN single point (16 atoms, 36 k-points): 34 s on 4 vCPUs (Intel Xeon).", "Our DFT code, r²SCAN DFPT Γ-point phonons, permittivity and Born charges with their ground state (16 atoms, 72 k-points, 72-point k-mesh for the density and further k-points of its own for the field's response): 86 s on 16 vCPUs (AMD EPYC)."]}}